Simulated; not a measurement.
{"formula": "Y2PoSe2", "space_group": "Immm", "property": "orbital make-up of the electronic states", "method": {"name": "r²SCAN+rVV10, with Löwdin's projections of the states", "program": "our DFT code", "known_error": "In our tests on 61 crystals, our DFT code and VASP agreed within 0.05 eV on a centre and 1 point on a share nine times in ten, but another choice of orbitals often changes a share by 10 to 60% of itself, and typically moves a centre by 0.1 eV, or by 0.3 for an early metal's d and 0.7 for a metal's p."}, "notes": ["Our DFT code projects the states on free atoms' orbitals, made orthogonal by Löwdin's method, and our own script averages over energy, so counts and shares are approximate.", "A shell's centre is the mean energy of the middle 80% of its filled states, over all its element's atoms, and its marks are the means around their 10% and 90% points. Its count includes its share of the bonds, so a formally empty shell has one too.", "Energies are from the valence-band top, and states are counted down to −17 eV. A shell may have gaps between its marks, so its centre is a mean and needn't be a level. Weight in a distant band can pull a mark far out, and the centre too.", "The shares of the highest filled and the lowest empty state are means over any states that are degenerate with them. Those within 0.3 eV can differ, since a flatter band nearby can outweigh that state.", "The rest of the states lies in shells that aren't named, such as most elements' outer s, or in no orbital, as between the atoms. Most metals' empty p shells aren't projected on, so their neighbours' counts and shares take in part of that weight.", "The d shell of Y is wide enough to take in part of the neighbours' states, so its weight in the filled states can be too high.", "These states are calculated without spin–orbit coupling, which would split Po 6p and Se 4p.", "The remaining notes are on the crystal's structure and ground state.", "Nearly all the compounds of Po from which the hull is built are copies of like elements' compounds, so a missing competing phase is likelier than usual.", "Without spin–orbit coupling, the gap in r²SCAN+rVV10 of a compound of Pb, Bi or Po can be far wider than the real one, as it is in PbTe and Bi₂Te₃.", "With spin–orbit coupling a gap in r²SCAN+rVV10 is usually too narrow, so it needn't be nearer the real one than the gap without."], "structure": {"cell": {"a": 4.273, "b": 5.625, "c": 13.566}, "sites": [["Y", "4i", 0, 0, 0.168], ["Po", "2b", 0, 0.5, 0.5], ["Se", "4j", 0.5, 0, 0.3072]], "relaxed_in": "r²SCAN+rVV10", "starting_structure": "a guess, made by putting other elements into another crystal's structure, with its cell estimated from like compounds, by learned potentials and a fit to DFT's volumes"}, "values": {"filled_shells": {"Y 4d": {"electrons_per_atom": 1.8, "centre_eV": null, "lower_mark_eV": null, "upper_mark_eV": -0.9}, "Po 6p": {"electrons_per_atom": 4.6, "centre_eV": -1.34, "lower_mark_eV": -2.9, "upper_mark_eV": -0.3}, "Se 4p": {"electrons_per_atom": 4.7, "centre_eV": -2.39, "lower_mark_eV": -3.6, "upper_mark_eV": -1.1}}, "shares_within_0.3_eV_of_the_valence_band_top_percent": {"Po 6p": 73, "Se 4p": 17, "Y 4d": 9, "the rest": 2}, "shares_within_0.3_eV_of_the_conduction_band_bottom_percent": {"Y 4d": 83, "Se 4p": 9, "Po 6p": 2, "the rest": 6}, "shares_of_the_highest_filled_state_percent": {"Po 6p": 58, "Se 4p": 38, "Y 4d": 3, "the rest": 1}, "shares_of_the_lowest_empty_state_percent": {"Y 4d": 77, "Se 4p": 11, "the rest": 12}}, "ground_state": {"method": "r²SCAN+rVV10", "program": "our DFT code", "energy_above_hull_meV_per_atom": 24, "magnetic_order": "none"}, "notes_on_the_results": {"notes": ["Part of Y 4d lies far down, among the s bands, which pull its lower mark down to −10.2 eV, and can pull its centre too, which comes out at −2.88 eV, so neither is given as a value."]}, "run_times": {"this_property": ["Our DFT code, r²SCAN+rVV10 single point with density of states (5 atoms, 6×6×6 k-mesh, 14×14×14 k-mesh for the density of states): 41 s on 16 vCPUs (Intel Xeon)."]}}